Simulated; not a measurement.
{"formula": "CsAgHBr3", "space_group": "C2/m", "property": "band gap", "method": {"name": "HSE06, without phonons or spin–orbit coupling, but for the values that name the coupling", "program": "dft", "known_error": "In our tests on 80 compounds of Cu or Ag, HSE06 missed the measured gap by 0.35 eV on average, and was usually too narrow."}, "notes": ["Coordinates of k are in the reciprocal axes of the conventional cell."], "values": {"band_gap_eV": 3.59, "gap_type": "indirect", "valence_top_at": "zone-boundary point k = (0, 0, 0.5)", "conduction_bottom_at": "Γ", "least_direct_gap_eV": 3.7, "least_direct_gap_at": "Γ", "band_gap_with_spin_orbit_eV": 3.58}, "structure": {"cell": {"a": 12.724, "b": 7.788, "c": 8.416, "beta": 116.3}, "sites": [["Cs", "4i", 0.2129, 0, 0.6986], ["Ag", "4g", 0, 0.1962, 0], ["H", "4i", 0.3905, 0, 0.2433], ["Br", "4i", 0.2654, 0, 0.1941], ["Br", "8j", 0.0417, 0.2503, 0.3104]], "relaxed_in": "r²SCAN+rVV10", "starting_structure": "a calculated one from the Alexandria database"}, "ground_state": {"method": "r²SCAN+rVV10", "program": "dft", "energy_above_hull_meV_per_atom": 84, "band_gap_eV": 2.84, "magnetic_order": "none"}, "notes_on_the_results": {"notes": ["The gap with spin–orbit coupling is HSE06's, less the 0.01 eV that the coupling takes from the gap in r²SCAN on this structure."]}, "run_times": {"this_property": ["HSE06 single point with band energies (12 atoms, 3×3×3 k-mesh, bands at 4 k-points): 21 s on 16 vCPUs (Intel Xeon).", "r²SCAN single point, 2 runs (12 atoms): 8 s (24 k-points) and 14 s (100 k-points) on 4 vCPUs (Intel Xeon).", "r²SCAN single point with band energies (12 atoms, 24 k-points, bands at 61 k-points): 10 s on 16 vCPUs (Intel Xeon).", "r²SCAN single point with band energies (12 atoms, 24 k-points, bands at 10 k-points): 10 s on 4 vCPUs (Intel Xeon).", "r²SCAN+SOC single point with band energies (12 atoms, 24 k-points, with a search for the band edges over many further k-points): 7 s on 16 vCPUs (AMD EPYC).", "Together these used 12 vCPU-minutes.", "Of these, the runs added for a study of the band edges with spin–orbit coupling (methods run: r²SCAN, r²SCAN+SOC) used 6.7 vCPU-minutes.", "A calculation may also rest on runs that weren't added for it."]}}